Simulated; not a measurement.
{"case": "As in place of Si at the interface of ScSi(010) on Si(001)", "method": "The results below are calculated by density functional theory, and not measured. Each follows the name of its functional. The learned potential PET-MAD relaxed 200 starting structures. From its lowest, undistorted sites and displacements of the best, r²SCAN in our DFT code (PAW, 500 eV, Gaussian smearing of 0.1 eV) relaxed 15 to 0.02 eV/Å on a shifted 3×3 k-mesh, and gave the listed sites' values on 6×6. The slab has a dipole correction. Its two ends are held, at the distance that PET-MAD's relaxation or else the clean cell gave, unless r²SCAN's stress across it was over 0.3 GPa and so reset that. HSE06, also in our DFT code, ran on the whole cell at r²SCAN's structures. Its value is its difference from r²SCAN on 4×4, added to r²SCAN's. Taking that on 3×3 instead moves the energies and shifts that are given by up to 0.01 eV. For 4 of HSE06's sites our DFT code warned that a state with a gap or unpaired electrons might lie lower, which wasn't pursued. Band edges are the bulk crystal's in the same functional, placed in the cell by the potential at its atoms. For the lower density, only each region's lowest site, and any undistorted rival of a distorted one, were relaxed again by r²SCAN in a wider cell, with spin where they had it and values on 2×2. The meshes leave a change of under about 0.03 eV between the densities unresolved. A site has spin only where a moment is given. Nothing has spin–orbit coupling.", "check_against_measurements": "This method failed its check against measurements: r²SCAN missed 14 segregation and partition energies at silicides and germanides by 0.46 eV (root mean square), against 0.28 eV for guessing zero, though nearly all of those rest on one study each and about half weren't at equilibrium. Its shifts at the lowest site missed 22 measured changes in the effective barrier, mostly at unknown densities of dopant, by 0.26 eV, against 0.29 eV for guessing no change, and had the right sign for only 11 of the 15 that were 0.1 eV or more. No measurement tested the segregation energy from the semiconductor's interior, which site is lowest, the barriers themselves, or any value in HSE06 or at the lower density.", "numerical_checks": "In 24 cases at contacts, r²SCAN single points in VASP came within 0.08 eV of our DFT code's for one segregation energy each and any shift, and a finer k-mesh moved those by up to 0.04 eV. A longer search found no lower site for that energy but for a form of Se in Si that only a dense sheet can take. A slab thinner by a fifth moved four dopants' energies at one contact by up to 0.07 eV from the semiconductor's interior and 0.13 eV from the metal's.", "limits": "This is one ordered interface at 0 K, with one dopant atom in each cell. It has no steps, dislocations, vacancies, clusters or second phases, which can dominate a real sample, and nothing tests whether so much of the dopant would dissolve.", "interface": "Calculated figures here are r²SCAN's, unless another method is named. ScSi (CrB type, space group Cmcm, with a = 3.99, b = 9.89 and c = 3.66 Å before straining) is laid with its (010) face on Si(001), and its [1 0 0] direction along the semiconductor's [1 1 0]. The semiconductor has r²SCAN's own lattice, and the contact is strained to fit it, by −3.5% along that direction and +5.1% across it. That leaves it under a mean tension of 1.7 GPa, which a relaxed film lacks. That stress lowers a dopant's energy inside the contact by about 0.05 eV for each 5 Å³ that it adds, and does the opposite for one that shrinks the crystal. This orientation was picked because it fits a small cell, and needn't be the one in which a real film grows. The Si ends in a plane of 4 Si. The next plane has 4 Sc, and the one over it 4 Sc. The bonds from the semiconductor to the contact, up to 1.2 times the sum of the covalent radii, are 28 Si–Sc of 2.73 to 2.82 Å. The slab has 29 Å of the semiconductor under 15 Å of the contact. The contact's far face is held on the strained crystal's sites, and is bare. Hydrogen closes every bond of the semiconductor's far face. In r²SCAN the Fermi level lies in or close to the conduction band, so carriers bend the bands, by 0.09 eV between a depth of 8 Å and where the barrier is read. The learned potential PET-MAD searched over where each crystal ends and how the two lie, with single atoms of Sc and Si added or removed, and r²SCAN relaxed 6 of its lowest structures. The lowest of those was taken. Short anneals with that potential then found no lower arrangement of the same atoms. The search may have missed a lower structure, and kept only abrupt ones, so any mixing or further reaction of the two crystals is left out. The structure wasn't compared with a measured one.", "definitions": "The segregation energy is that of the cell with As on the lowest site found at the interface, less that with it on the lowest found in one side's interior, both in place of Si. It is negative where the dopant prefers the interface, which reaches from about 3.8 Å under the boundary to 3.8 Å over it. The boundary is the height at which Si, below, meets ScSi. The energies in sites count from that lowest site at the interface. Every cell is neutral and has one dopant, so in an interior too the dopants form a sheet. Its carriers can pass to the other side, 1 to 2 nm away, so that reference isn't a bulk crystal's at a set Fermi level. The shift is the doped cell's barrier for electrons less the clean cell's, from the electrostatic potential at the deep atoms of each side, so that it includes any band bending in the first 1 to 2 nm. The barrier for holes changes by as much the other way. A barrier lies between the Fermi level and a band edge of bulk Si, and is negative where the Fermi level is in that band. As was also tried in place of Sc or as an interstitial, with DFT only where the potential put that near the lowest. Sites that replace different atoms are compared at the chemical potentials that the crystals Si and ScSi set.", "warnings": ["Some of these results are doubtful; see the notes after them."], "dopant_density_in_1e14_per_cm2": 1.69, "segregation_energy_eV": {"from the interior of Si": {"r2SCAN": null, "HSE06": null}, "from the interior of ScSi": {"r2SCAN": null, "HSE06": null}}, "electron_barrier_shift_eV": {"r2SCAN": null, "HSE06": null}, "lowest_site_at_the_interface": {"relaxed_in": "r2SCAN", "place": "the first atomic layer of Si", "sort": "in place of Si", "height_over_the_boundary_A": -0.2, "neighbours": "5 Sc at 2.67 to 2.69 Å", "replaces_atom": 87, "an_atom_beside_it_bonds_to_one_beside_its_copy_in_the_next_cell": true, "largest_move_of_another_atom_A": 0.8}, "partition_energy_eV": {"inside ScSi less inside Si": {"r2SCAN": -1.12, "HSE06": -1.18}}, "barriers_eV": {"r2SCAN": {"clean": {"for electrons": -0.04, "for holes": 0.82}}, "HSE06": {"clean": {"for electrons": -0.01, "for holes": 1.16}}}, "at_a_lower_density_in_r2SCAN": {"dopant_density_in_1e14_per_cm2": 0.42, "segregation_energy_eV": {"from the interior of Si": -1.08, "from the interior of ScSi": 0.08}, "electron_barrier_shift_eV": 0.0, "neighbours_at_the_interface": "7 Sc at 2.68 to 2.97 Å and 2 Si at 2.70 Å"}, "sites": [{"relaxed_in": "r2SCAN", "place": "the interior of Si", "sort": "in place of Si", "height_over_the_boundary_A": -15.3, "neighbours": "4 Si at 2.44 Å", "replaces_atom": 43, "counts_as_the_interface": false, "energy_eV": {"r2SCAN": 1.5, "HSE06": 1.64}}, {"relaxed_in": "r2SCAN", "place": "the seventh atomic layer of Si", "sort": "in place of Si", "height_over_the_boundary_A": -8.5, "neighbours": "4 Si at 2.44 to 2.45 Å", "replaces_atom": 48, "counts_as_the_interface": false, "energy_eV": {"r2SCAN": 1.51}}, {"relaxed_in": "r2SCAN", "place": "the third atomic layer of Si", "sort": "in place of Si", "height_over_the_boundary_A": -3.2, "neighbours": "4 Si at 2.42 to 2.45 Å and 1 Sc at 3.61 Å", "replaces_atom": 85, "counts_as_the_interface": true, "energy_eV": {"r2SCAN": 1.57, "HSE06": 1.65}, "electron_barrier_shift_eV": {"r2SCAN": 0.03, "HSE06": 0.04}}, {"relaxed_in": "r2SCAN", "place": "the first atomic layer of Si", "sort": "in place of Si", "height_over_the_boundary_A": -0.2, "neighbours": "5 Sc at 2.67 to 2.69 Å", "replaces_atom": 87, "an_atom_beside_it_bonds_to_one_beside_its_copy_in_the_next_cell": true, "largest_move_of_another_atom_A": 0.8, "counts_as_the_interface": true, "energy_eV": {"r2SCAN": 0.0, "HSE06": 0.0}, "electron_barrier_shift_eV": {"r2SCAN": null, "HSE06": null}}, {"relaxed_in": "r2SCAN", "place": "the third atomic layer of ScSi", "sort": "in place of Si", "height_over_the_boundary_A": 2.9, "neighbours": "2 Si at 2.68 to 2.69 Å and 7 Sc at 2.70 to 2.97 Å", "replaces_atom": 90, "counts_as_the_interface": true, "energy_eV": {"r2SCAN": 0.48}, "electron_barrier_shift_eV": {"r2SCAN": 0.0}}, {"relaxed_in": "r2SCAN", "place": "the interior of ScSi", "sort": "in place of Si", "height_over_the_boundary_A": 9.7, "neighbours": "2 Si at 2.68 to 2.69 Å and 7 Sc at 2.70 to 2.97 Å", "replaces_atom": 122, "counts_as_the_interface": false, "energy_eV": {"r2SCAN": 0.38, "HSE06": 0.47}}], "change_in_an_electrons_potential_energy": {"about": "In r²SCAN, with the dopant on that lowest site: the median over the other atoms in slices of 4 Å, against the deep atoms of Si.", "height_over_the_boundary_A": [-29, -26, -22, -18, -14, -10, -6, -2, 2, 6, 10, 14], "eV": [0.0, 0.0, 0.0, 0.0, 0.01, 0.03, 0.03, 0.1, -0.11, -0.05, -0.06, -0.06]}, "why_null": ["For r²SCAN's segregation energy from Si, HSE06's segregation energy from Si, r²SCAN's segregation energy from ScSi, HSE06's segregation energy from ScSi, r²SCAN's shift, HSE06's shift and a shift in sites: a site's form may exist only in a dense sheet, and no wider cell bore it out."], "structures": {"about": "Cartesian positions in Å, both relaxed in r²SCAN. The doped one has the lowest site at the interface, and began from PET-MAD's relaxed structure. Atoms count from 1.", "cell": [[7.6993, 0.0, 0.0], [0.0, 7.6993, 0.0], [0.0, 0.0, 58.3135]], "boundary_z": 36.73, "held_atoms": [1, 2, 9, 10, 17, 18, 25, 26, 33, 34, 35, 36, 37, 38, 39, 40, 123, 124, 131, 132, 139, 140, 147, 148], "clean": ["Si 1.607 5.764 7.814", "Si 1.955 7.689 9.099", "Si 3.876 3.839 10.459", "Si 3.839 5.764 11.820", "Si 5.763 1.915 13.182", "Si 5.765 3.840 14.543", "Si 7.690 7.690 15.905", "Si 7.689 1.916 17.267", "Si 1.607 1.914 7.814", "Si 1.955 3.839 9.099", "Si 3.876 7.689 10.460", "Si 3.839 1.915 11.820", "Si 5.763 5.765 13.181", "Si 5.765 7.689 14.543", "Si 7.690 3.840 15.905", "Si 7.689 5.765 17.268", "Si 5.457 5.764 7.813", "Si 5.805 7.689 9.099", "Si 0.026 3.840 10.459", "Si 7.688 5.764 11.820", "Si 1.914 1.915 13.182", "Si 1.916 3.840 14.543", "Si 3.840 7.690 15.905", "Si 3.840 1.916 17.267", "Si 5.457 1.914 7.814", "Si 5.805 3.839 9.099", "Si 0.026 7.689 10.460", "Si 7.688 1.915 11.820", "Si 1.914 5.765 13.182", "Si 1.916 7.690 14.543", "Si 3.840 3.841 15.905", "Si 3.840 5.765 17.267", "H 0.133 5.764 7.613", "H 2.172 5.764 6.440", "H 2.174 1.914 6.441", "H 0.134 1.914 7.611", "H 3.983 5.764 7.611", "H 6.024 5.764 6.440", "H 3.983 1.914 7.613", "H 6.022 1.914 6.440", "Si 1.915 5.766 18.630", "Si 1.915 7.691 19.992", "Si 3.839 3.841 21.354", "Si 3.840 5.766 22.716", "Si 5.764 1.917 24.078", "Si 5.765 3.842 25.441", "Si 7.690 7.691 26.803", "Si 7.690 1.917 28.165", "Si 1.915 5.766 29.527", "Si 1.915 7.691 30.888", "Si 3.840 3.840 32.250", "Si 1.915 1.916 18.630", "Si 1.915 3.841 19.992", "Si 3.839 7.691 21.354", "Si 3.840 1.917 22.716", "Si 5.764 5.766 24.078", "Si 5.765 7.691 25.441", "Si 7.690 3.841 26.803", "Si 7.690 5.766 28.165", "Si 1.915 1.916 29.527", "Si 1.915 3.841 30.888", "Si 3.840 7.690 32.250", "Si 5.764 5.766 18.630", "Si 5.764 7.691 19.992", "Si 7.689 3.841 21.354", "Si 7.689 5.766 22.716", "Si 1.915 1.917 24.078", "Si 1.915 3.842 25.441", "Si 3.840 7.691 26.803", "Si 3.840 1.917 28.165", "Si 5.765 5.766 29.527", "Si 5.765 7.691 30.888", "Si 7.690 3.841 32.250", "Si 5.764 1.916 18.630", "Si 5.764 3.841 19.992", "Si 7.689 7.691 21.354", "Si 7.689 1.917 22.716", "Si 1.915 5.766 24.078", "Si 1.915 7.691 25.441", "Si 3.840 3.841 26.803", "Si 3.840 5.766 28.165", "Si 5.765 1.916 29.527", "Si 5.765 3.841 30.888", "Si 7.690 7.690 32.250", "Si 3.840 5.765 33.601", "Si 5.765 1.916 34.951", "Si 5.765 3.841 36.452", "Sc 3.840 1.916 37.020", "Sc 5.765 3.842 39.175", "Si 3.840 1.917 39.767", "Sc 3.840 7.691 41.947", "Si 5.765 1.917 41.341", "Si 3.840 1.916 33.601", "Si 5.765 5.765 34.951", "Si 5.764 7.690 36.452", "Sc 3.840 5.765 37.020", "Sc 5.765 7.691 39.175", "Si 3.840 5.766 39.767", "Sc 3.840 3.842 41.946", "Si 5.765 5.767 41.341", "Si 7.690 5.765 33.601", "Si 1.915 1.916 34.951", "Si 1.915 3.841 36.452", "Sc 7.690 1.915 37.020", "Sc 1.915 3.842 39.175", "Si 7.690 1.917 39.767", "Sc 7.690 7.692 41.947", "Si 1.915 1.917 41.341", "Si 7.690 1.916 33.601", "Si 1.915 5.765 34.951", "Si 1.916 7.690 36.452", "Sc 7.690 5.766 37.020", "Sc 1.916 7.691 39.175", "Si 7.690 5.767 39.767", "Sc 7.690 3.842 41.946", "Si 1.915 5.767 41.341", "Sc 1.915 5.769 44.113", "Si 7.690 3.844 44.716", "Sc 7.689 1.919 46.881", "Sc 1.914 3.844 49.073", "Si 7.689 1.919 49.648", "Si 1.915 3.844 46.290", "Sc 7.689 7.694 51.813", "Si 1.914 1.920 51.221", "Sc 1.915 1.919 44.113", "Si 7.690 7.693 44.716", "Sc 7.689 5.769 46.881", "Sc 1.915 7.694 49.073", "Si 7.689 5.769 49.648", "Si 1.915 7.694 46.290", "Sc 7.689 3.845 51.813", "Si 1.914 5.769 51.221", "Sc 5.765 5.769 44.113", "Si 3.840 3.844 44.716", "Sc 3.840 1.919 46.881", "Sc 5.764 3.844 49.073", "Si 3.839 1.920 49.648", "Si 5.765 3.844 46.290", "Sc 3.839 7.694 51.813", "Si 5.764 1.920 51.221", "Sc 5.765 1.919 44.113", "Si 3.840 7.693 44.716", "Sc 3.840 5.769 46.881", "Sc 5.764 7.694 49.073", "Si 3.839 5.769 49.648", "Si 5.765 7.693 46.290", "Sc 3.839 3.845 51.813", "Si 5.764 5.769 51.221"], "doped": ["Si 1.607 5.764 7.773", "Si 1.955 7.689 9.058", "Si 3.876 3.839 10.418", "Si 3.839 5.764 11.779", "Si 5.764 1.914 13.141", "Si 5.766 3.839 14.502", "Si 7.691 7.689 15.866", "Si 7.690 1.915 17.228", "Si 1.607 1.914 7.773", "Si 1.955 3.839 9.058", "Si 3.876 7.689 10.418", "Si 3.839 1.914 11.779", "Si 5.764 5.764 13.141", "Si 5.766 7.689 14.503", "Si 7.690 3.840 15.865", "Si 7.690 5.764 17.228", "Si 5.457 5.764 7.773", "Si 5.805 7.689 9.058", "Si 0.026 3.839 10.419", "Si 7.689 5.764 11.779", "Si 1.914 1.914 13.141", "Si 1.916 3.839 14.503", "Si 3.841 7.689 15.866", "Si 3.841 1.915 17.228", "Si 5.457 1.914 7.773", "Si 5.805 3.839 9.058", "Si 0.026 7.689 10.419", "Si 7.689 1.914 11.780", "Si 1.914 5.764 13.141", "Si 1.916 7.689 14.504", "Si 3.841 3.840 15.865", "Si 3.841 5.764 17.228", "H 0.133 5.764 7.572", "H 2.172 5.764 6.400", "H 2.174 1.914 6.400", "H 0.134 1.914 7.570", "H 3.983 5.764 7.570", "H 6.024 5.764 6.400", "H 3.983 1.914 7.572", "H 6.022 1.914 6.399", "Si 1.916 5.764 18.589", "Si 1.915 7.690 19.949", "Si 3.840 3.841 21.317", "Si 3.838 5.769 22.677", "Si 5.764 1.911 24.036", "Si 5.764 3.843 25.384", "Si 7.691 7.693 26.775", "Si 7.683 1.930 28.126", "Si 1.914 5.734 29.474", "Si 1.915 7.693 30.757", "Si 3.869 3.843 32.254", "Si 1.916 1.917 18.589", "Si 1.915 3.840 19.954", "Si 3.838 7.691 21.312", "Si 3.838 1.914 22.677", "Si 5.764 5.774 24.036", "Si 5.764 7.692 25.411", "Si 7.677 3.844 26.753", "Si 7.682 5.757 28.126", "Si 1.914 1.953 29.475", "Si 1.915 3.844 30.902", "Si 3.776 7.693 32.165", "Si 5.765 5.765 18.591", "Si 5.765 7.690 19.953", "Si 7.690 3.841 21.317", "Si 7.690 5.769 22.677", "Si 1.914 1.917 24.043", "Si 1.914 3.843 25.405", "Si 3.837 7.693 26.775", "Si 3.845 1.930 28.126", "Si 5.764 5.774 29.502", "Si 5.765 7.694 30.879", "Si 7.660 3.843 32.255", "Si 5.765 1.916 18.591", "Si 5.765 3.840 19.954", "Si 7.692 7.691 21.312", "Si 7.690 1.914 22.677", "Si 1.914 5.768 24.043", "Si 1.914 7.692 25.408", "Si 3.851 3.843 26.753", "Si 3.846 5.757 28.126", "Si 5.764 1.914 29.501", "Si 5.765 3.844 30.857", "Si 7.754 7.693 32.165", "Si 3.822 5.799 33.563", "Si 5.765 1.185 34.684", "As 5.766 3.839 36.515", "Sc 3.924 1.953 36.927", "Sc 5.765 3.840 39.209", "Si 3.836 1.916 39.745", "Sc 3.824 7.689 41.942", "Si 5.765 1.917 41.354", "Si 3.822 1.888 33.564", "Si 5.765 6.501 34.683", "Si 5.766 7.690 36.722", "Sc 3.925 5.728 36.928", "Sc 5.765 7.688 39.288", "Si 3.836 5.762 39.744", "Sc 3.840 3.840 41.944", "Si 5.765 5.762 41.355", "Si 7.709 5.799 33.564", "Si 1.916 1.915 34.925", "Si 1.916 3.841 36.431", "Sc 7.607 1.953 36.928", "Sc 1.915 3.840 39.153", "Si 7.694 1.916 39.745", "Sc 7.706 7.689 41.942", "Si 1.915 1.922 41.326", "Si 7.708 1.887 33.564", "Si 1.916 5.768 34.926", "Si 1.916 7.691 36.423", "Sc 7.607 5.728 36.928", "Sc 1.915 7.688 39.154", "Si 7.694 5.762 39.745", "Sc 7.690 3.840 41.944", "Si 1.915 5.756 41.327", "Sc 1.915 5.766 44.103", "Si 7.690 3.843 44.716", "Sc 7.690 1.918 46.880", "Sc 1.914 3.844 49.072", "Si 7.689 1.920 49.648", "Si 1.915 3.842 46.287", "Sc 7.689 7.694 51.814", "Si 1.914 1.920 51.221", "Sc 1.915 1.919 44.103", "Si 7.690 7.693 44.717", "Sc 7.690 5.767 46.880", "Sc 1.914 7.694 49.073", "Si 7.689 5.769 49.648", "Si 1.915 7.692 46.289", "Sc 7.689 3.845 51.814", "Si 1.914 5.769 51.221", "Sc 5.765 5.764 44.115", "Si 3.839 3.843 44.716", "Sc 3.839 1.918 46.880", "Sc 5.764 3.844 49.074", "Si 3.839 1.920 49.648", "Si 5.764 3.842 46.293", "Sc 3.839 7.694 51.814", "Si 5.764 1.920 51.221", "Sc 5.765 1.922 44.115", "Si 3.839 7.693 44.717", "Sc 3.839 5.767 46.880", "Sc 5.764 7.694 49.074", "Si 3.839 5.769 49.648", "Si 5.764 7.692 46.288", "Sc 3.839 3.845 51.814", "Si 5.764 5.769 51.221"]}, "notes_on_the_results": {"warnings": ["In r²SCAN the Fermi level of the clean cell lies at or past a band edge of Si. Carriers then limit the shift, which depends on the method's gap and the slab's thickness.", "In HSE06 the Fermi level of the clean cell lies at or past a band edge of Si. Carriers then limit the shift, which depends on the method's gap and the slab's thickness.", "At the interface, the lowest site is a distorted one only at the higher density, and the lower density's values take an undistorted one.", "On one or more of the main sites, an atom beside As bonds to one beside its copy in the next cell. A lone dopant may not be able to take that form, so any values at the lower density are the better guide."]}, "run_times": ["r²SCAN relaxation in our DFT code, 18 runs (148 atoms): 146 to 305 s each on 16 vCPUs (AMD EPYC).", "search of the dopant's sites with the learned potential PET-MAD (148 atoms): 531 s on 16 vCPUs (AMD EPYC).", "r²SCAN single point in our DFT code, 20 runs (148 atoms): 104 to 663 s each on 16 vCPUs (AMD EPYC).", "HSE06 single point in our DFT code, 10 runs (148 atoms): 157 to 566 s each on 32 vCPUs (AMD EPYC).", "run in our DFT code that needed a larger machine, 5 runs (592 atoms): 538 to 1,438 s each on 60 vCPUs (AMD EPYC).", "r²SCAN relaxation in our DFT code, 5 runs (592 atoms): 685 to 1,175 s each on 60 vCPUs (AMD EPYC, Intel Xeon).", "run in our DFT code that needed a larger machine, 3 runs (592 atoms): 289 to 699 s each on 32 vCPUs (AMD EPYC).", "r²SCAN single point in our DFT code, 3 runs (592 atoms): 481 to 1,119 s each on 60 vCPUs (Intel Xeon).", "r²SCAN single point in our DFT code, 2 runs (592 atoms): 744 to 971 s each on 32 vCPUs (AMD EPYC).", "r²SCAN band edges of a bulk crystal in our DFT code, 2 runs (2 atoms): 5 s each on 16 vCPUs (AMD EPYC).", "HSE06 band edges of a bulk crystal in our DFT code (2 atoms): 7 s on 16 vCPUs (AMD EPYC)."]}